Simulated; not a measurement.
{"formula": "Ag2RuBr6", "space_group": "R-3", "property": "one free layer's structure and bands, and the energy to peel it off the crystal", "method": {"name": "r²SCAN+rVV10", "program": "dft", "known_error": "Layers with moments or a Hubbard U are all but untested against measurement, and in our tests of r²SCAN+rVV10 on others its exfoliation energies lay within the wide scatter of measurements for three crystals and 35% under the one measurement for a fourth, and of gapless layers only graphene has been compared, whose work function it put 0.3 eV too low."}, "notes": ["The layer's values leave out spin–orbit coupling.", "The free layer keeps the order of spins that it has within the crystal, and no other was tried.", "Without a Hubbard U, r²SCAN can turn an insulating oxide or halide with moments into a metal, so the real layer may have a gap.", "The shortest contact between the crystal's layers is Br–Br.", "The layer was relaxed with about 14 Å of vacuum between its images, keeping its symmetry, and wasn't tested for distortions or unstable vibrations. Its cell is converged to about 0.3% by its stress, with any steps made between relaxations in fixed cells.", "The space group and the ground state are the bulk crystal's, as are the sizes of the errors in the later notes, though their warnings about the method hold for the layer too.", "The remaining notes are on the crystal's structure and ground state.", "Without a U, r²SCAN+rVV10 can turn an insulating oxide or halide with moments into a metal.", "r²SCAN+rVV10 can give a metal moments that are too large, or that the real one lacks, and can choose the wrong order."], "caution": "The crystal's structure or ground state is in some doubt; see the notes after the results.", "structure": {"free_layer": {"layer_group_in_its_standard_setting": "p-31m", "cell": {"a": 6.835, "b": 6.835, "gamma": 120.0}, "columns": ["element", "x", "y", "height_Å", "moment_within_its_sphere_μB"], "atoms": [["Ag", 0.3333, 0.6667, 0.0, 0.1], ["Ag", 0.6667, 0.3333, 0.0, 0.1], ["Ru", 0.0, 0.0, 0.0, 1.09], ["Br", 0.0, 0.7034, -1.45, 0.07], ["Br", 0.2967, 0.2967, -1.45, 0.07], ["Br", 0.7034, 0.0, -1.45, 0.07], ["Br", 0.0, 0.2967, 1.45, 0.07], ["Br", 0.2967, 0.0, 1.45, 0.07], ["Br", 0.7034, 0.7034, 1.45, 0.07]], "relaxed_in": "r²SCAN+rVV10"}, "bulk_crystal": {"cell": {"a": 6.835, "c": 17.336}, "sites": [["Ag", "6c", 0, 0, 0.322], ["Ru", "3a", 0, 0, 0], ["Br", "18f", 0.0174, 0.3055, 0.0832]], "relaxed_in": "r²SCAN+rVV10", "starting_structure": "a calculated one, made by putting other elements into a structure from the Materials Project or the Crystallography Open Database and relaxing it with the learned potential PET-OMat"}}, "values": {"exfoliation_energy_meV_per_Å2": 16.2, "exfoliation_energy_meV_per_atom": 73, "layer_band_gap_eV": 0.0, "layer_gap_of_one_spin_eV": 2.04, "layer_work_function_eV": 6.2, "layer_magnetic_order": "ferromagnetic", "layer_net_moment_μB_per_formula_unit": 2.0, "layer_thickness_between_outermost_nuclei_Å": 2.9, "layer_strain_when_freed_percent": 0.0, "layer_spacing_in_the_crystal_Å": 5.78, "shortest_contact_between_layers_Å": 3.68}, "ground_state": {"method": "r²SCAN+rVV10", "program": "dft", "energy_above_hull_meV_per_atom": 0, "magnetic_order": "ferromagnetic"}, "notes_on_the_results": {"notes": ["The layer's bands touch or nearly do, so in this method any gap is under 0.05 eV.", "Those are one spin's bands, and the other spin has a gap.", "The remaining notes are on the crystal's structure and ground state.", "The Ru ions lie on a symmetry axis and, by a rough count from the net moment, may have their d level partly filled. Uniform strains that split it led to no clearly lower state, but no run started from a Jahn–Teller distortion that alternates from ion to ion. So r²SCAN+rVV10 could have missed a gap that needs such a distortion, or an order of the orbitals or charges.", "The ground state leaves out spin–orbit coupling, which is strong on Ru, and can change or remove the moments, and with them the order and any gap."]}, "run_times": {"this_property": ["r²SCAN+rVV10 single point, 11 runs (9 atoms, spin-polarised): from 17 s (64 k-points, cell with vacuum) to 4.2 min (768 k-points) on 16 vCPUs, summing to 12 min.", "r²SCAN+rVV10 relaxation in a fixed cell, 2 runs (9 atoms, 64 k-points, spin-polarised, cell with vacuum): 19 s (4 steps) and 32 s (5 steps) on 16 vCPUs (Intel Xeon).", "r²SCAN+rVV10 single point with band energies, 2 runs (9 atoms, 64 k-points, spin-polarised, cell with vacuum): 46 s (bands at 63 k-points) and 61 s (bands at 56 k-points) on 16 vCPUs (Intel Xeon).", "Together these used 3.8 vCPU-hours."]}}